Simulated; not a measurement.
{"formula": "Sc3Al2B2", "space_group": "Cmmm", "property": "electric field gradients and quadrupole couplings", "method": {"name": "r²SCAN", "program": "dft", "known_error": "In our tests on 74 crystals, none a known magnet or with a U, 83 quadrupole couplings lay typically 10% from the measured ones, but small ones can be far off, and in four salts with nearly degenerate d orbitals Fe's Mössbauer splittings were mostly 1.6 to 3 times too large."}, "notes": ["The gradients are for atoms at rest. Vzz is the tensor's principal value of largest size. A coupling is the size of eQVzz/h, for the isotope's tabulated quadrupole moment Q (Stone, IAEA, INDC(NDS)-0833, 2021). A site's number counts its element's sites in the structure's order.", "The gradients are those of the magnetic state, whose order, uneven filling of the orbitals or slight distortion can give a site a gradient or an asymmetry that the structure's symmetry forbids. Where it makes a site's atoms differ, the largest is given. An NQR line leaves out the hyperfine field of that order, which would split it."], "caution": "Some of these results are doubtful; see the notes after them.", "values": {"sites": {"Sc1": {"Vzz_1e21_V_per_m2": -0.82, "asymmetry": 0.89, "isotope": "45Sc", "quadrupole_coupling_size_MHz": 4.36, "highest_NQR_line_MHz": 0.856}, "Sc2": {"Vzz_1e21_V_per_m2": -1.81, "asymmetry": 0.31, "isotope": "45Sc", "quadrupole_coupling_size_MHz": 9.62, "highest_NQR_line_MHz": 2.04}, "Al": {"Vzz_1e21_V_per_m2": 0.41, "asymmetry": 0.49, "Vzz_axis": "along a", "isotope": "27Al", "quadrupole_coupling_size_MHz": 1.46, "highest_NQR_line_MHz": 0.419}, "B": {"Vzz_1e21_V_per_m2": 0.59, "asymmetry": 0.19, "isotope": "11B", "quadrupole_coupling_size_MHz": 0.574, "highest_NQR_line_MHz": 0.289}}}, "structure": {"cell": {"a": 3.188, "b": 18.374, "c": 3.61}, "sites": [["Sc", "2a", 0, 0, 0], ["Sc", "4i", 0, 0.1803, 0], ["Al", "4j", 0, 0.4067, 0.5], ["B", "4j", 0, 0.2734, 0.5]], "relaxed_in": "r²SCAN", "starting_structure": "a calculated one, made by putting other elements into a structure from the Materials Project or the Crystallography Open Database and relaxing it with the learned potential PET-OMat"}, "ground_state": {"method": "r²SCAN", "program": "dft", "energy_above_hull_meV_per_atom": 25, "magnetic_order": "antiferromagnetic"}, "notes_on_the_results": {"notes": ["By Löwdin's projections, Al's p orbital along the axis of Vzz holds 0.82 electrons, and the two across it 0.82 each on average. These counts move charge from anions to cations, so they compare only between sites with like neighbours, and to about 0.03 electron. In our tests an imbalance of under 0.2 electron followed the gradient poorly.", "At Sc1, Sc2 and B, a coarser mesh of k-points may change the gradient by up to a quarter, or by 0.04 × 10²¹ V/m² where it is small.", "Where the asymmetry is near 1, Vzz's sign and axis say little.", "The remaining notes are on the crystal's structure and ground state.", "Only some starts reach its moments, and DFT often gives such a metal moments that the real one lacks, so this one's may not be real."]}, "run_times": {"this_property": ["r²SCAN single point with electric field gradients, 2 runs (14 atoms, spin-polarised): 10 s (400 k-points) and 30 s (960 k-points) on 16 vCPUs (AMD EPYC).", "r²SCAN single point (14 atoms, 400 k-points, spin-polarised): 21 s on 16 vCPUs (AMD EPYC).", "Together these used 16 vCPU-minutes."]}}